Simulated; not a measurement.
{"formula": "K4PaPu3Te8", "space_group": "R-3m", "property": "orbital make-up of the electronic states", "method": {"name": "r²SCAN+rVV10, with Löwdin's projections of the states", "program": "our DFT code", "known_error": "In our tests on 61 crystals, our DFT code and VASP agreed within 0.05 eV on a centre and 1 point on a share nine times in ten, but another choice of orbitals often changes a share by 10 to 60% of itself, and typically moves a centre by 0.1 eV, or by 0.3 for an early metal's d and 0.7 for a metal's p."}, "notes": ["Our DFT code projects the states on free atoms' orbitals, made orthogonal by Löwdin's method, and our own script averages over energy, so counts and shares are approximate.", "A shell's centre is the mean energy of the middle 80% of its filled states, over all its element's atoms, and its marks are the means around their 10% and 90% points. Its count includes its share of the bonds, so a formally empty shell has one too.", "Energies are from the Fermi level, and states are counted down to −12 eV, or −17 for K 3p, Pa 6d, Pu 6d, Te 5s and Te 5p. A shell may have gaps between its marks, so its centre is a mean and needn't be a level. Weight in a distant band can pull a mark far out, and the centre too.", "In reality the 5f states of Pa and Pu are much changed by spin–orbit coupling and by correlation, which are left out, so their figures are only a rough guide.", "Densities of states are of both spins, and are converged to about 5%, except beside narrow peaks and in dips. Those at the Fermi level are averaged over about 0.1 eV, so beside a steep edge they take in its tail.", "The empty d shell of K isn't projected on, though those of Ca, Sr and Ba are. So the other atoms' figures take in part of that weight, and can read up to about a fifth higher than they would beside one of those three.", "The rest of the states lies in shells that aren't named, such as most elements' outer s, or in no orbital, as between the atoms. Most metals' empty p shells aren't projected on, so their neighbours' counts and shares take in part of that weight.", "The d shells of Pa and Pu are wide enough to take in part of the neighbours' states, so their weight in the filled states and at the Fermi level can be too high.", "These states are calculated without spin–orbit coupling, which would split Te 5p.", "The remaining notes are on the crystal's structure and ground state.", "Few compounds of Pa have been made, so a missing competing phase is likelier than usual.", "A partly filled 5f shell has several states in r²SCAN, and a calculation can end in one that is up to 0.1 eV per atom above the lowest, with another gap and another ranking of the magnetic orders. In our tests, r²SCAN's volumes for metals with moments on uranium, plutonium or americium ran from 6% too small to 15% too large.", "r²SCAN+rVV10 can give a metal moments that are too large, or that the real one lacks, and can choose the wrong order."], "caution": "The crystal's structure or ground state is in some doubt; see the notes after the results.", "values": {"filled_shells": {"K 3p": {"electrons_per_atom": 6.0, "centre_eV": -14.96, "lower_mark_eV": -15.2, "upper_mark_eV": -14.9}, "Pa 6d": {"electrons_per_atom": 2.4, "centre_eV": null, "lower_mark_eV": null, "upper_mark_eV": -2.5}, "Pa 5f": {"electrons_per_atom": 1.8, "centre_eV": -1.21, "lower_mark_eV": -2.9, "upper_mark_eV": -0.5}, "Pu 6d": {"electrons_per_atom": 1.9, "centre_eV": null, "lower_mark_eV": null, "upper_mark_eV": -2.3}, "Pu 5f": {"electrons_per_atom": 5.5, "centre_eV": -1.01, "lower_mark_eV": -2.0, "upper_mark_eV": -0.5}, "Te 5s": {"electrons_per_atom": 1.7, "centre_eV": -11.28, "lower_mark_eV": -11.6, "upper_mark_eV": -10.7}, "Te 5p": {"electrons_per_atom": 4.6, "centre_eV": -2.87, "lower_mark_eV": -4.0, "upper_mark_eV": -2.0}}, "states_at_the_fermi_level_per_eV_per_atom": 0.71, "mean_states_per_eV_per_atom_in_ranges_from_the_fermi_level": {"−1.5 to 0 eV": 0.71, "−0.3 to 0 eV": 0.21, "0 to 0.3 eV": null, "0 to 1.5 eV": 0.93}, "shares_at_the_fermi_level_percent": {"Pu 5f": 84, "Pa 5f": 9, "Pu 6d": 4, "Te 5p": 1, "Pa 6d": 1, "the rest": 1}, "states_at_the_fermi_level_per_eV_per_atom_of_its_element": {"Pa 6d": 0.12, "Pa 5f": 1.0, "Pu 6d": 0.14, "Pu 5f": 3.16, "Te 5s": 0.002, "Te 5p": 0.021}}, "structure": {"cell": {"a": 9.174, "c": 24.176}, "sites": [["K", "3a", 0, 0, 0], ["K", "9e", 0.5, 0, 0], ["Pa", "3b", 0, 0, 0.5], ["Pu", "9d", 0.5, 0, 0.5], ["Te", "6c", 0, 0, 0.239], ["Te", "18h", 0.1629, 0.8371, 0.5716]], "relaxed_in": "r²SCAN+rVV10", "starting_structure": "a calculated one from the Alexandria database"}, "ground_state": {"method": "r²SCAN+rVV10", "program": "our DFT code", "energy_above_hull_meV_per_atom": 0, "magnetic_order": "ferromagnetic", "kind_of_order_is_decided_in_this_method": false}, "notes_on_the_results": {"notes": ["Part of Pa 6d lies far down, among the s bands, which pull its lower mark down to −11.1 eV, and can pull its centre too, which comes out at −4.14 eV, so neither is given as a value.", "Part of Pu 6d lies far down, among the s bands, which pull its lower mark down to −11.3 eV, and can pull its centre too, which comes out at −4.27 eV, so neither is given as a value.", "No mean is given from 0 to 0.3 eV, since so many states lie near the range's far end that the table's steps of 0.05 eV, with a slight error in the Fermi level, could change it by over a tenth.", "Within 1.5 eV of the Fermi level the density of states, per eV and atom and averaged over about 0.1 eV, is highest (1.96) at −0.65 eV. It stays above half of that from −0.72 to −0.53 eV. Unaveraged, it is under 0.002, as in a gap or a very light band, from about −0.52 to −0.08 eV.", "The remaining notes are on the crystal's structure and ground state.", "The ground state's moments on protactinium and plutonium are the spins alone, without the orbital moments that spin–orbit coupling brings. The real moments on protactinium and plutonium, and their order, may be quite different, and in many such metals they vanish.", "The magnetic order is undecided, since the states that were compared may fill their orbitals differently.", "The ground state's Fermi level lies less than 0.1 eV above a gap of about 0.5 eV, with 1 electron between them for every 16 atoms. DFT can miss strong correlation in the 5f bands of protactinium and plutonium, so the real states at the Fermi level may be quite different."]}, "run_times": {"this_property": ["Our DFT code, r²SCAN+rVV10 single point with density of states (16 atoms, 5×5×5 k-mesh, 9×9×9 k-mesh for the density of states, spin-polarised): 4.1 min on 16 vCPUs (Intel Xeon)."]}}